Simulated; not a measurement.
{"formula": "BaLaAgS3", "space_group": "Cmcm", "property": "surface energy and band edges", "of": {"face": "(1 3 0)", "termination": "Ag, with BaS at 0.54 Å beneath it as cut"}, "method": {"name": "r²SCAN+rVV10 on a slab, with HSE06 for the band edges that are marked so", "program": "dft", "known_error": "In our tests on ten faces, ionisation energies were on average 0.4 eV off in HSE06 and 0.8 in r²SCAN, and up to 1.1 and 1.7 too low (MgO), and seven faces' affinities 0.3 and 0.4 eV off on average, and up to 0.9 and 1.2; the surface energy is untested."}, "notes": ["The band edges are the crystal's own, and leave out the face's states in the gap.", "The cut breaks 6.0 Ba–S (3.12 to 3.32 Å), 4.0 La–S (2.92 Å) and 2.0 Ag–S (2.58 Å) bonds per nm², besides 4.0 Ag–La (3.44 Å) contacts, for the two new faces together.", "The slab is bare and stoichiometric. A learned potential (PET-OMat) chose its cut and starting positions, from which r²SCAN+rVV10 relaxed it, with its middle held. A reconstruction may have been missed.", "The remaining notes are on the crystal's structure and ground state.", "r²SCAN+rVV10 puts Cu's and Ag's filled d levels too high, so such a compound's gap is typically 0.6 to 1.1 eV too narrow, and can close."], "values": {"surface_energy_J_per_m2": 0.63, "ionisation_energy_eV": 4.59, "electron_affinity_eV": 2.45, "ionisation_energy_hse06_eV": 4.91, "electron_affinity_hse06_eV": 2.24, "gap_at_face_eV": 1.98, "filled_surface_states_above_valence_top_eV": 0.15, "tensile_surface_stress_averaged_over_directions_N_per_m": 0.8, "outer_atoms_move_out_from_slab_middle_A": {"Ag": -0.33}}, "structure": {"cell": {"a": 4.239, "b": 13.673, "c": 10.716}, "sites": [["Ag", "4c", 0, 0.4719, 0.25], ["Ba", "4c", 0, 0.7474, 0.25], ["La", "4a", 0, 0, 0], ["S", "4c", 0, 0.0796, 0.25], ["S", "8f", 0, 0.3615, 0.0614]], "relaxed_in": "r²SCAN+rVV10", "starting_structure": "a calculated one from the Open Quantum Materials Database", "slab": {"atoms": 72, "thickness_A": 18.6, "surface_cell": {"a": 9.34, "b": 10.72, "gamma": 90.0}}}, "ground_state": {"method": "r²SCAN+rVV10", "program": "dft", "energy_above_hull_meV_per_atom": 0, "magnetic_order": "none"}, "run_times": {"this_property": ["The learned potential PET-OMat, first guess at the structure, which DFT may not use (12 atoms): 9 s on 4 vCPUs (Intel Xeon).", "The learned potential PET-OMat, screening and relaxations of candidate slabs, 3 runs (at most 128 atoms): from 26 s (1 face) to 6.2 min (14 faces) on 16 vCPUs (AMD EPYC), summing to 7.5 min.", "r²SCAN+rVV10 relaxation in a fixed cell, 6 runs (cell with vacuum): from 23 s (24 atoms, 8 k-points, 5 steps) to 52 s (48 atoms, 8 k-points, 4 steps) on 16 vCPUs, summing to 3.8 min.", "r²SCAN+rVV10 single point, 6 runs (cell with vacuum): from 13 s (48 atoms, 4 k-points) to 41 s (60 atoms, 10 k-points) on 16 vCPUs (Intel Xeon), summing to 2.8 min.", "r²SCAN+rVV10 single point, 6 runs: from 16 s (12 atoms, 48 k-points) to 43 s (24 atoms, 10 k-points, cell with vacuum) on 4 vCPUs (Intel Xeon), summing to 2.6 min.", "r²SCAN+rVV10 single point with band energies, 3 runs (cell with vacuum): from 79 s (48 atoms, 10 k-points, bands at 21 k-points) to 1.8 min (60 atoms, 10 k-points, bands at 21 k-points) on 16 vCPUs (Intel Xeon), summing to 4.9 min.", "r²SCAN+rVV10 single point with band energies, 2 runs (12 atoms, bands at 1 k-point): 9 s (24 k-points) and 10 s (48 k-points) on 4 vCPUs (Intel Xeon).", "HSE06 single point with band energies (12 atoms, 48 k-points, bands at 2 k-points): 35 s on 16 vCPUs (AMD EPYC).", "HSE06 single point, 3 runs (cell with vacuum): from 37 s (24 atoms, 3 k-points) to 2.2 min (48 atoms, 4 k-points) on 16 vCPUs (Intel Xeon), summing to 3.8 min.", "Together these used 6.4 vCPU-hours.", "These runs were for 3 cuts of its faces together."]}}